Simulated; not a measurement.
{"formula": "MgSnF6", "space_group": "R-3", "property": "relaxed structure and formation energy", "method": {"name": "r²SCAN", "program": "dft", "known_error": "On oxides and halides in our tests, it missed measured formation enthalpies by 0.07 eV per atom and volumes by 1% on average. Its competing phases and elements may have used any of our builds. Put on one zero, their energies agreed within 0.13 meV per atom in nine of ten, but about one magnetic run in fifty ended in another state."}, "notes": ["A learned potential took the relaxation's first steps, and DFT finished it. No distortion of lower symmetry was looked for, except any that an order of spins or orbitals brings, so the crystal may be unstable against one.", "The values with spin–orbit coupling rest on a further run, with no atom moved. All the others leave it out.", "The hull is built from a list of measured and predicted phases of these elements, in the same method. Most of those were relaxed by a learned potential and then loosely by DFT, which in a few left the potential's cell as it was.", "The formation energy is relative to hcp Mg, grey Sn and F₂ molecules.", "The relaxed crystal is itself among the listed phases, one from the Materials Project.", "The gap of a halide in r²SCAN is typically 25 to 35% too narrow, by our tests."], "caution": "Some of these results are doubtful; see the notes after them.", "values": {"formation_energy_eV_per_atom": -3.171, "energy_above_hull_meV_per_atom": 0, "cohesive_energy_eV_per_atom": 4.45, "band_gap_eV": 6.32, "gap_is_direct": true, "least_direct_gap_eV": 6.32, "density_g_per_cm3": 3.99, "volume_Å3_per_atom": 13.38, "magnetic_order": "none", "formation_energy_with_spin_orbit_eV_per_atom": -3.168, "band_gap_with_spin_orbit_eV": 6.31, "least_direct_gap_with_spin_orbit_eV": 6.31, "dimensions_of_bonding": 3, "is_polar": false, "nearest_neighbours_Å": {"Sn–F": 1.97, "Mg–F": 1.98}, "neighbours": {"Mg": "6 F at 1.98 Å [MgF₆ octahedron]", "Sn": "6 F at 1.97 Å [SnF₆ octahedron]", "F": "1 Sn at 1.97 Å and 1 Mg at 1.98 Å"}, "shortest_distances_of_other_pairs_Å": {"Mg–Sn": 3.77}, "lowest_mixture_of_other_formulas": [{"formula": "SnF4", "space_group": "I4/mmm", "share_of_atoms": 0.625, "formation_energy_eV_per_atom": -2.623, "structure_is_from": "the Materials Project"}, {"formula": "MgF2", "space_group": "P4_2/mnm", "share_of_atoms": 0.375, "formation_energy_eV_per_atom": -3.835, "structure_is_from": "the Materials Project"}], "energy_above_that_mixture_meV_per_atom": -94}, "structure": {"cell": {"a": 5.194, "c": 13.744}, "sites": [["Mg", "3a", 0, 0, 0], ["Sn", "3b", 0, 0, 0.5], ["F", "18f", -0.0006, 0.3875, 0.7503]], "relaxed_in": "r²SCAN", "before_relaxation": {"source": "a calculated one from the Materials Project", "space_group": "R-3", "cell": {"a": 5.156, "c": 13.812}, "sites": [["Mg", "3a", 0, 0, 0], ["Sn", "3b", 0, 0, 0.5], ["F", "18f", 0.0003, 0.3824, 0.7503]]}}, "notes_on_the_results": {"notes": ["Through its 6 F, Mg shares corners with 6 Sn. Through its 6 F, Sn shares corners with 6 Mg.", "Learned potentials relaxed some other structures of this formula and put them higher, and DFT didn't calculate them, so one may still be lower. The nearest is in space group Fm-3m, and is estimated to lie about 15 meV per atom higher.", "No moments survive from a start with parallel spins.", "The band gap is direct, at Γ."]}, "run_times": {"relaxation_and_ground_state": ["r²SCAN single point, 3 runs (8 atoms): from 6 s (4×4×4 k-mesh) to 8 s (7×7×7 k-mesh) on 4 vCPUs (AMD EPYC), summing to 21 s.", "r²SCAN relaxation (8 atoms, 98 k-points, 6 steps): 8 s on 4 vCPUs (AMD EPYC).", "r²SCAN single point with band energies, 2 runs (8 atoms, 98 k-points): 5 s (bands at 3 k-points) and 12 s (bands at 90 k-points) on 4 vCPUs (AMD EPYC).", "r²SCAN+SOC single point with band energies (8 atoms, 4×4×4 k-mesh, bands at 8 k-points): 9 s on 4 vCPUs (AMD EPYC).", "Together these used 3.7 vCPU-minutes."]}}